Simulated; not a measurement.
{"formula": "Cs2NbAt2Br4", "space_group": "I4/mmm", "property": "band gap", "method": {"name": "HSE06, without phonons or spin–orbit coupling", "program": "dft", "known_error": "In our one test on a magnet of a 4d or 5d metal HSE06's gap was about 2 eV wider than the measured one, and in 44 magnetic insulators of 3d metals it missed by 0.7 eV on average."}, "notes": ["The least direct gap is taken within one spin.", "HSE06 with spin–orbit coupling isn't set up here for magnets.", "Spin–orbit coupling, which is left out, may change this gap.", "An atomic sphere holds only a third to three quarters of a 4d or 5d ion's spin.", "Coordinates of k are in the reciprocal axes of the conventional cell.", "The remaining notes are on the crystal's structure and ground state.", "Nearly all the compounds of At from which the hull is built are copies of like elements' compounds, so a missing competing phase is likelier than usual.", "Spin–orbit coupling, left out unless a result names it, is strong in At. In our r²SCAN tests it raised four astatides' formation energies by 0.2 eV per At atom, lowered KAtF₄'s by as much, and narrowed the astatides' gaps by up to 0.9 eV.", "r²SCAN+rVV10 can choose the wrong magnetic order, or give one to a crystal that really has none."], "caution": "The crystal's structure or ground state is in some doubt; see the notes after the results.", "values": {"band_gap_eV": 1.0, "gap_type": "indirect", "valence_top_at": "zone-boundary point k = (0, 0, 1)", "conduction_bottom_at": "Γ", "least_direct_gap_eV": 1.12, "least_direct_gap_at": "zone-boundary point k = (0, 0, 1)", "band_gap_with_spin_orbit_eV": null, "sizes_of_the_largest_moments_within_atomic_spheres_μB": {"Nb": 0.7}}, "structure": {"cell": {"a": 7.938, "c": 10.927}, "sites": [["Cs", "4d", 0, 0.5, 0.25], ["Nb", "2a", 0, 0, 0], ["At", "4e", 0, 0, 0.267], ["Br", "8h", 0.2296, 0.2296, 0]], "relaxed_in": "r²SCAN+rVV10", "starting_structure": "a guess, made by putting other elements into another crystal's structure, with its cell estimated from like compounds, by learned potentials and a fit to DFT's volumes"}, "ground_state": {"method": "r²SCAN+rVV10", "program": "dft", "energy_above_hull_meV_per_atom": 11, "band_gap_eV": 0.06, "band_gap_with_spin_orbit_eV": null, "magnetic_order": "ferromagnetic", "kind_of_order_is_decided_in_this_method": false}, "notes_on_the_results": {"notes": ["Both edges belong to the majority spin.", "The remaining notes are on the crystal's structure and ground state.", "One compound that might be among its lowest competing phases, Nb₁₂At₂₁Br (structure by analogy, space group Pcc2, with 68 atoms in its primitive cell), went uncalculated, so the energy above the hull may be too low.", "The magnetic order is undecided, since the lowest states are too close to rank with confidence.", "A distortion to a lower symmetry shifts atoms by up to 0.01 Å, which is averaged out in the structure that is given."]}, "run_times": {"this_property": ["HSE06 single point with band energies, 3 runs (9 atoms, 3×3×3 k-mesh, spin-polarised): from 3.5 min (bands at 4 k-points) to 6.7 min (bands at 5 k-points) on 16 vCPUs (Intel Xeon), summing to 16 min.", "PBEsol+U single point (9 atoms, 2×2×2 k-mesh, spin-polarised): 17 s on 4 vCPUs (Intel Xeon).", "PBEsol+U single point (9 atoms, 2×2×2 k-mesh, spin-polarised): 5 s on 16 vCPUs (Intel Xeon).", "PBEsol+U search for the lowest filling of the orbitals (9 atoms, 2×2×2 k-mesh, spin-polarised, light settings): 70 s on 4 vCPUs (Intel Xeon).", "Together these used 4.5 vCPU-hours."]}}